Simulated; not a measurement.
{"formula": "CsK2TaTe4", "space_group": "I-42m", "property": "relaxed structure and formation energy", "method": {"name": "r²SCAN+rVV10", "program": "dft"}, "notes": ["A learned potential took the relaxation's first steps, and DFT finished it. No distortion of lower symmetry was looked for, except any that an order of spins or orbitals brings, so the crystal may be unstable against one.", "The values with spin–orbit coupling rest on a further run, with no atom moved. All the others leave it out.", "The hull is built from a list of measured and predicted phases of these elements, in the same method. Most of those were relaxed by a learned potential and then loosely by DFT, which in a few left the potential's cell as it was.", "In our tests the cohesive energies of 22 transition metals missed by 0.4 eV per atom on average, and a compound carries its elements' errors in proportion.", "The formation energy is relative to bcc Cs, bcc K, bcc Ta and trigonal Te.", "Our list of phases has no other structure of this formula, so none was compared.", "The gap in r²SCAN+rVV10 is typically 20 to 30% too narrow, by our tests.", "With spin–orbit coupling a gap in r²SCAN+rVV10 is usually too narrow, so it needn't be nearer the real one than the gap without."], "values": {"formation_energy_eV_per_atom": -0.941, "energy_above_hull_meV_per_atom": 35, "cohesive_energy_eV_per_atom": 3.56, "band_gap_eV": 1.45, "gap_is_direct": true, "least_direct_gap_eV": 1.45, "density_g_per_cm3": 4.59, "volume_Å3_per_atom": 40.83, "magnetic_order": "none", "formation_energy_with_spin_orbit_eV_per_atom": -0.94, "band_gap_with_spin_orbit_eV": 1.35, "least_direct_gap_with_spin_orbit_eV": 1.35, "dimensions_of_bonding": 3, "is_polar": false, "nearest_neighbours_Å": {"Ta–Te": 2.62, "K–Te": 3.46, "Cs–Te": 3.73}, "neighbours": {"Cs": "8 Te (4 at 3.73 and 4 at 4.12 Å) [CsTe₈ triangular dodecahedron]", "K": "4 Te at 3.46 Å [KTe₄, with angles of 77 and 128°]", "Ta": "4 Te at 2.62 Å [TaTe₄ tetrahedron]", "Te": "1 Ta at 2.62 Å, 2 K at 3.46 Å and 2 Cs at 3.73 and 4.12 Å"}, "lowest_mixture_of_other_formulas": [{"formula": "K3TaTe4", "space_group": "Pnma", "share_of_atoms": 0.667, "formation_energy_eV_per_atom": -0.943, "structure_is_by_analogy": true}, {"formula": "Cs3TaTe4", "space_group": "Pnma", "share_of_atoms": 0.333, "formation_energy_eV_per_atom": -1.042, "structure_is_by_analogy": true}], "energy_above_that_mixture_meV_per_atom": 35}, "structure": {"cell": {"a": 8.464, "c": 9.121}, "sites": [["Cs", "2a", 0, 0, 0], ["K", "4c", 0, 0.5, 0], ["Ta", "2b", 0, 0, 0.5], ["Te", "8i", 0.1794, 0.1794, 0.3347]], "relaxed_in": "r²SCAN+rVV10", "before_relaxation": {"source": "a calculated one from the Open Quantum Materials Database", "space_group": "I-42m", "cell": {"a": 8.641, "c": 9.333}, "sites": [["Cs", "2a", 0, 0, 0], ["K", "4c", 0, 0.5, 0], ["Ta", "2b", 0, 0, 0.5], ["Te", "8i", 0.1766, 0.1766, 0.3376]]}}, "notes_on_the_results": {"notes": ["The relaxed crystal is itself among the listed phases, one from OQMD.", "No moments survive from a start with parallel spins.", "The band gap is direct, at the zone-boundary point k = (0, 0, 1). Here k is in the reciprocal axes of the conventional cell."], "on_the_method": {"known_error": "On compounds with a large volume per atom in our tests, it missed measured formation enthalpies by 0.06 eV per atom and volumes by 1.7% on average. Its competing phases and elements may have used any of our builds. Put on one zero, their energies agreed within 0.13 meV per atom in nine of ten, but about one magnetic run in fifty ended in another state."}}, "run_times": {"relaxation_and_ground_state": ["The learned potential PET-MAD, first guess at the structure, which DFT may not use (8 atoms): 13 s on 4 vCPUs (AMD EPYC).", "r²SCAN+rVV10 single point, 2 runs (8 atoms, 3×3×3 k-mesh): 7 s and 18 s (spin-polarised) on 4 vCPUs.", "r²SCAN+rVV10 relaxation (8 atoms, 3×3×3 k-mesh, 7 steps): 15 s on 4 vCPUs (AMD EPYC).", "r²SCAN+rVV10 relaxation (8 atoms, 5×5×5 k-mesh, 2 steps): 10 s on 16 vCPUs (AMD EPYC).", "r²SCAN+rVV10 single point with band energies, 2 runs (8 atoms, 3×3×3 k-mesh): 9 s (bands at 3 k-points) and 20 s (bands at 38 k-points) on 4 vCPUs (AMD EPYC).", "r²SCAN+rVV10+SOC single point with band energies, 2 runs (8 atoms, 3×3×3 k-mesh): 9 s (bands at 8 k-points) and 9 s (with a search for the band edges over many further k-points) on 16 vCPUs (AMD EPYC).", "Together these used 13 vCPU-minutes."]}}